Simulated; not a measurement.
{"formula": "Zr5AlSb2", "space_group": "I4/mcm", "property": "optical response and colour of a metal", "method": {"name": "r²SCAN", "program": "dft", "known_error": "In our tests on 21 metals, its reflectance near 633 nm missed the measured one by 4 percentage points in the median, but by 19 to 28 in copper, TiN and AuAl₂, and in an earlier test by 38 in VN."}, "notes": ["The spectrum is that of independent particles, without local fields or spin–orbit coupling. The free electrons' damping isn't calculated, but taken as 0.1 eV. The transitions between bands are smeared by 0.1 eV, and their lifetimes, which would smooth peaks and dips, are left out.", "A reflectance is a flat surface's at normal incidence, and the colour is that of its mirror reflection in daylight. They and ε are means over polarisations. The film is free-standing and has that mean ε, and the sunlight is AM1.5G. The sphere is far smaller than the wavelength, and a value for a range is a mean over photon energy. The dip is the lowest clear local minimum from 390 to 750 nm, and its place is only rough.", "The lowest plasmon is taken as the first energy at which ε₁ rises through zero with an ε₂ under 2, or under 5 if that zero is sharp. The strongest peak of energy loss can lie far higher. Over 8 eV ε₁ often grazes zero, so the plasmon can be many eV wide, and another zero could have counted. Its energy hasn't been tested against measurement."], "structure": {"cell": {"a": 11.155, "c": 5.549}, "sites": [["Zr", "4b", 0, 0.5, 0.25], ["Zr", "16k", 0.0767, 0.2144, 0], ["Al", "4a", 0, 0, 0.25], ["Sb", "8h", 0.1631, 0.6631, 0]], "relaxed_in": "r²SCAN", "starting_structure": "a guess, made by putting other elements into a known structure and scaling its cell"}, "values": {"unscreened_plasma_energy_of_free_electrons_eV": 2.75, "least_unscreened_plasma_energy_over_polarisations_eV": 1.87, "polarisation_of_plasmon_and_onset": "along c", "lowest_plasmon_eV": 17.13, "interband_onset_eV": null, "reflectance_percent": {"450 nm": 41, "550 nm": 45, "633 nm": 48, "650 nm": 50}, "permittivity_at_633_nm": {"ε1": 0.3, "ε2": 15}, "dip_in_reflectance": {"wavelength_nm": 420, "reflectance_percent": 38}, "interband_ε2": {"0.5 eV": 72, "0.75 eV": 49, "1 eV": 32, "1.25 eV": 26, "1.5 eV": 22, "2 eV": 15, "3 eV": 11, "5 eV": 8.8}, "colour_CIELAB": {"L*": 73, "a*": 0, "b*": 5, "C*": 5}, "sunlight_absorbed_by_an_opaque_piece_percent": 46, "daylight_through_a_10_nm_film_percent": 32, "width_of_hyperbolic_range_eV": 0.0, "absorption_of_a_small_sphere_in_water_um2_per_um3": {"400 to 700 nm": 17, "700 to 1350 nm": 6.1}, "mean_interband_ε2_from_800_to_2500_nm": 38}, "ground_state": {"method": "r²SCAN", "program": "dft", "energy_above_hull_meV_per_atom": 0, "magnetic_order": "none"}, "notes_on_the_results": {"notes": ["The free electrons' plasma energy is 2.75 eV (1.9 across c and 4.0 along c). The plasmon is given for light polarised along c, where the crystal conducts best. That polarisation's ε₁ first rises through zero at 1.78 eV, but with an ε₂ of 14 that is too damped to count as a plasmon. The lowest zero that is sharp, or has little loss, is the plasmon at 17.13 eV.", "For light polarised along c, the ε₂ of the transitions between bands is already over 1 at 0.3 eV, the lowest energy that is looked at, so no onset is given. A clear window, in which it stays under 1 just above the plasmon, is looked for only where the plasmon lies under 5 eV.", "At 633 nm, depending on the polarisation, it reflects 49% across c and 47% along c, a contrast of 3 points by the unrounded values.", "The absorption of a small sphere of it in water has no strong, clear peak between 0.5 and 5 eV, but rises to 52 μm² per μm³ by 5 eV. The sphere's plasmon needs ε₁ near −3.5 and a small ε₂.", "From 4.54 eV to 5.91 eV, ε₁ is negative for one polarisation and positive for another, and that is the widest of several such stretches. But to count as hyperbolic it has to be larger in size than ε₂ in both, and no such range is 0.05 eV wide. Within that stretch it comes nearest at 5.28 eV, where ε is 2.5 + 8.5i across c and −1.6 + 8.7i along c."]}, "run_times": {"this_property": ["r²SCAN single point with independent-particle optics (16 atoms, 160 k-points, 80-point k-mesh for the optics, 242 bands, k·p interpolation between the k-points): 2.6 min on 4 vCPUs (AMD EPYC)."]}}